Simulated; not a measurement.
{"material": "CaTi₀.₅Ge₀.₅O₃/BiAl₀.₇₅Sc₀.₂₅O₃ on BiAl₀.₇₅Sc₀.₂₅O₃(001)", "family": "junctions of perovskite oxides", "design": {"substrate": "BiAl0.75Sc0.25O3", "face": "001", "first": "CaTi0.5Ge0.5O3", "second": "BiAl0.75Sc0.25O3"}, "junction": "CaTi₀.₅Ge₀.₅O₃/BiAl₀.₇₅Sc₀.₂₅O₃ on BiAl₀.₇₅Sc₀.₂₅O₃(001)", "structure": "perovskite", "substrate": "BiAl₀.₇₅Sc₀.₂₅O₃", "face": "(001)", "method": {"program": "dft", "version": "0.2.0 for most permittivities and relaxations of superlattices", "settings": "PAW at 520 eV. Each layer is relaxed in r²SCAN as a strained bulk crystal. Its band edges are those of a dielectric-dependent hybrid, which is PBE0 with its share of exact exchange set once to the inverse of the layer's electronic permittivity in r²SCAN. r²SCAN adds the shifts from a finer k-mesh and from spin–orbit coupling. The potentials at the atoms of an r²SCAN superlattice line up the two layers, whose middles are held while the interfaces relax, and the barriers are the mean of its two interfaces'."}, "check_against_measurements": {"summary": "The barrier for holes was compared with five measured junctions (Schafranek et al., 2011; Treske et al., 2015; Baniecki et al., 2017; Kim et al., 2019; Hoffmann et al., 2026), which are too few for a verdict. Two of the five are photoemission values that their authors think 0.3 and 0.4 eV too small, and two more junctions were left out since laboratories disagree. Its mean error was 0.58 eV in a value, more than the measured values' mean size of 0.34 eV, and 0.43 eV in a change between two junctions, which beats predicting no change (0.73 eV) only through one of the five. Two barriers calculated as 1.1 eV were measured as 0.16 and 0.30 eV, and one calculated as −0.54 eV as 0.15 eV. HSE06, which hadn't been chosen beforehand, did better on the same five, with 0.37 eV in a value and 0.16 eV in a change. The barrier for electrons did worse than predicting no change, with a mean error of 1.2 eV on six junctions, whose values were derived from valence offsets and gaps, or from tunnelling fits that their authors call underestimates (Kim et al., 2017 and 2019; Cho et al., 2021). Alloys and the gaps are unchecked.", "properties": {"barrier for holes": {"bar": "missed, with too few cases, an error in a change of 0.43 eV, against a bar of 0.35 and 0.73 for predicting no change, and an error in a value of 0.58 eV, against a bar of 0.17", "least_change_taken_as_resolved": "0.75 eV"}}, "failed": {"barrier for electrons": "an error in a change of 0.83 eV, against a bar of 0.13 and 0.27 for predicting no change"}}, "warnings": "An alloy is one small ordered cell, the interfaces are undoped, and the atoms don't vibrate. Whether a layer could be grown, or would relax its strain, separate or take another structure, is untested. Each bulk layer keeps a centre of inversion, so a ferroelectric is calculated unpolarised. The superlattice's free planes can polarise. In five junctions with a titanate, barring their moves in the plane changed the r²SCAN line-up by up to 0.05 eV. Relaxed in the DFT code's r²SCAN, eleven alloys' lattice constants lay from 0.1% below to 0.8% above the interpolated ones, so an alloy's strains can be out by that much. Two B cations in equal amounts are in rock-salt order, whose gap may be far from a random alloy's. The layers share an AO plane at one interface and a BO₂ plane at the other, and the barriers are the mean of the two. Those planes leave no charge even where the cations' valences differ, so any electron gas is left out.", "definitions": "The barrier for electrons is the second layer's conduction edge less the first's, and that for holes is the first's valence edge less the second's. Of the four methods, the last is the result, and the only one that the check against measurements speaks of. The substrate only sets the lattice in the plane. Strain is positive under tension, against a lattice that in an alloy is interpolated linearly between calculated ones.", "barriers_from_the_first_layer_into_the_second_eV": {"r²SCAN": {"electrons": 0.372, "holes": -0.882}, "HSE06": {"electrons": 0.024, "holes": -1.087}, "dielectric-dependent hybrid": {"electrons": -0.06, "holes": -1.288}, "that hybrid with spin–orbit coupling": {"electrons": -0.651, "holes": -1.251}}, "calculated_alignment": "straddling (type I)", "layers": [{"material": "CaTi₀.₅Ge₀.₅O₃", "is_an_ordered_model_of_an_alloy": true, "strains_along_the_cell_vectors_in_the_plane_percent": [1.89, 1.89], "principal_strains_in_the_plane_percent": [1.89, 1.89], "strain_along_the_growth_percent": -1.34, "mean_bonds_A": {"Ti–O": 1.969, "Ge–O": 1.908}, "mean_B_O_B_angles_degrees": {"in the plane": 158.6, "across the plane": 156.2}, "electronic_permittivity_r2scan": 4.74, "share_of_exact_exchange": 0.211, "orbitals_of_the_edges_r2scan": {"valence": {"O 2p": 0.99}, "conduction": {"O 2s": 0.074, "O 2p": 0.097, "Ti 4s": 0.005, "Ti 3d": 0.696, "Ge 4s": 0.127}}, "gap_eV": {"r²SCAN": 3.447, "HSE06": 4.609, "dielectric-dependent hybrid": 4.986, "that hybrid with spin–orbit coupling": 4.986}, "structure_before_relaxing_A": {"symbols": ["O", "O", "O", "O", "O", "O", "O", "O", "O", "O", "O", "O", "Ti", "Ge", "Ge", "Ti", "Ca", "Ca", "Ca", "Ca"], "cell": [[5.437, 0.0, 0.0], [0.0, 5.437, 0.0], [0.0, 0.0, 7.461578]], "positions": [[1.223325, 1.495175, -0.186545], [3.941825, 1.223325, 0.186545], [1.495175, 4.213675, -0.186545], [4.213675, 3.941825, 0.186545], [0.271841, 0.0, 1.865395], [2.446659, 2.7185, 1.865395], [1.223325, 1.495175, 3.917335], [3.941825, 1.223325, 3.544244], [1.495175, 4.213675, 3.917335], [4.213675, 3.941825, 3.544244], [-0.271841, 0.0, 5.596184], [2.990341, 2.7185, 5.596184], [0.0, 0.0, 0.0], [2.7185, 2.7185, 0.0], [0.0, 0.0, 3.730789], [2.7185, 2.7185, 3.730789], [2.7185, 0.0, 1.865395], [0.0, 2.7185, 1.865395], [2.7185, 0.0, 5.596184], [0.0, 2.7185, 5.596184]]}, "structure_after_relaxing_A": {"symbols": ["O", "O", "O", "O", "O", "O", "O", "O", "O", "O", "O", "O", "Ti", "Ge", "Ge", "Ti", "Ca", "Ca", "Ca", "Ca"], "cell": [[5.437, 0.0, 0.0], [0.0, 5.437, 0.0], [-0.003538, 0.0, 7.44457]], "positions": [[1.20833, 1.546473, 7.170601], [3.885478, 1.208786, 0.273872], [1.547984, 4.228214, 7.170698], [4.225131, 3.890527, 0.273969], [0.383434, 0.076193, 1.896102], [2.333297, 2.794693, 1.826183], [1.165209, 1.509714, 3.996157], [3.9286, 1.172027, 3.448316], [1.504862, 4.264973, 3.996254], [4.268253, 3.927286, 3.448413], [5.050027, -0.076193, 5.548468], [3.100165, 2.642307, 5.618387], [0.0, 0.0, 0.0], [2.7185, 2.7185, -0.0], [-0.001769, 0.0, 3.722285], [2.716731, 2.7185, 3.722285], [2.750374, -0.181197, 1.856475], [-0.033643, 2.537303, 1.865811], [2.683088, 0.181197, 5.588096], [0.030105, 2.899697, 5.57876]]}}, {"material": "BiAl₀.₇₅Sc₀.₂₅O₃", "is_an_ordered_model_of_an_alloy": true, "strains_along_the_cell_vectors_in_the_plane_percent": [0.0, 0.0], "principal_strains_in_the_plane_percent": [0.0, 0.0], "strain_along_the_growth_percent": 0.2, "mean_bonds_A": {"Al–O": 1.935, "Sc–O": 2.077}, "mean_B_O_B_angles_degrees": {"in the plane": 154.7, "across the plane": 155.2}, "electronic_permittivity_r2scan": 6.11, "share_of_exact_exchange": 0.164, "orbitals_of_the_edges_r2scan": {"valence": {"O 2s": 0.008, "O 2p": 0.837, "Bi 6s": 0.137, "Bi 6p": 0.007}, "conduction": {"O 2s": 0.129, "O 2p": 0.162, "Sc 3d": 0.034, "Bi 6p": 0.666}}, "gap_eV": {"r²SCAN": 2.937, "HSE06": 3.546, "dielectric-dependent hybrid": 3.639, "that hybrid with spin–orbit coupling": 3.084}, "structure_before_relaxing_A": {"symbols": ["O", "O", "O", "O", "O", "O", "O", "O", "O", "O", "O", "O", "Al", "Al", "Al", "Sc", "Bi", "Bi", "Bi", "Bi"], "cell": [[5.437, 0.0, 0.0], [0.0, 5.437, 0.0], [0.0, 0.0, 7.688]], "positions": [[1.223325, 1.495175, -0.192227], [3.941825, 1.223325, 0.192227], [1.495175, 4.213675, -0.192227], [4.213675, 3.941825, 0.192227], [0.271812, 0.0, 1.922], [2.446688, 2.7185, 1.922], [1.223325, 1.495175, 4.036227], [3.941825, 1.223325, 3.651773], [1.495175, 4.213675, 4.036227], [4.213675, 3.941825, 3.651773], [-0.271812, 0.0, 5.766], [2.990312, 2.7185, 5.766], [0.0, 0.0, 0.0], [2.7185, 2.7185, 0.0], [0.0, 0.0, 3.844], [2.7185, 2.7185, 3.844], [2.7185, 0.0, 1.922], [0.0, 2.7185, 1.922], [2.7185, 0.0, 5.766], [0.0, 2.7185, 5.766]]}, "structure_after_relaxing_A": {"symbols": ["O", "O", "O", "O", "O", "O", "O", "O", "O", "O", "O", "O", "Al", "Al", "Al", "Sc", "Bi", "Bi", "Bi", "Bi"], "cell": [[5.437, 0.0, 0.0], [-0.0, 5.437, 0.0], [0.010353, 0.004269, 7.703008]], "positions": [[1.199968, 1.512266, 7.392929], [3.894954, 1.173644, 0.301328], [1.552399, 4.267625, 7.401681], [4.247384, 3.929003, 0.310079], [0.417557, 0.113784, 1.888332], [2.312022, 2.784809, 1.815515], [1.017612, 1.565013, 4.106385], [3.914105, 1.05407, 3.515189], [1.533248, 4.387199, 4.187819], [4.42974, 3.876255, 3.596623], [5.029795, -0.109515, 5.814676], [3.13533, 2.65646, 5.887493], [-0.0, -0.0, -0.0], [2.7185, 2.7185, -0.0], [0.005176, 0.002134, 3.851504], [2.723676, 2.720634, 3.851504], [2.791684, -0.168188, 1.849913], [0.002257, 2.466218, 1.923611], [2.655669, 0.172457, 5.853096], [0.008096, 2.975051, 5.779398]]}}], "superlattice": {"thicknesses_A": {"BiAl₀.₇₅Sc₀.₂₅O₃": 21.2, "CaTi₀.₅Ge₀.₅O₃": 24.2}, "atoms_held": [1, 3, 6, 8, 11, 14, 17, 20, 23, 26, 29, 31, 34, 36, 39, 42, 45, 48, 51, 53, 56, 59, 63, 66, 70, 73, 76, 79, 82, 85, 89, 92, 95, 98, 102, 105, 108, 111, 115, 118], "structure_before_relaxing_A": {"symbols": ["O", "O", "O", "O", "O", "O", "O", "O", "O", "O", "O", "O", "O", "O", "O", "O", "O", "O", "O", "O", "O", "O", "O", "O", "O", "O", "O", "O", "O", "O", "O", "O", "O", "Al", "Al", "Al", "Al", "Al", "Al", "Al", "Al", "Sc", "Sc", "Sc", "Bi", "Bi", "Bi", "Bi", "Bi", "Bi", "Bi", "Bi", "Bi", "Bi", "Bi", "O", "O", "O", "O", "O", "O", "O", "O", "O", "O", "O", "O", "O", "O", "O", "O", "O", "O", "O", "O", "O", "O", "O", "O", "O", "O", "O", "O", "O", "O", "O", "O", "O", "O", "O", "O", "O", "O", "O", "Ti", "Ti", "Ti", "Ge", "Ge", "Ge", "Ge", "Ge", "Ge", "Ge", "Ti", "Ti", "Ti", "Ca", "Ca", "Ca", "Ca", "Ca", "Ca", "Ca", "Ca", "Ca", "Ca", "Ca", "Ca", "Ca"], "cell": [[5.437, 0.0, 0.0], [-0.0, 5.437, 0.0], [0.016972, 0.01174, 45.378124]], "positions": [[1.206588, 1.519737, 45.068045], [1.199968, 1.512266, 7.392929], [1.210321, 1.516535, 15.095937], [3.905307, 1.177913, 8.004336], [3.91566, 1.182182, 15.707344], [1.559018, 4.275096, 45.076797], [1.552399, 4.267625, 7.401681], [1.562752, 4.271894, 15.104689], [4.257737, 3.933272, 8.013087], [4.26809, 3.937541, 15.716095], [0.417557, 0.113784, 1.888332], [0.42791, 0.118053, 9.59134], [0.438263, 0.122322, 17.294348], [2.312022, 2.784809, 1.815515], [2.322375, 2.789078, 9.518523], [2.332728, 2.793347, 17.221531], [1.017612, 1.565013, 4.106385], [1.027965, 1.569282, 11.809393], [1.038318, 1.573551, 19.512401], [3.914105, 1.05407, 3.515189], [3.924458, 1.058339, 11.218197], [3.934811, 1.062608, 18.921205], [1.533248, 4.387199, 4.187819], [1.543601, 4.391468, 11.890827], [1.553954, 4.395737, 19.593835], [4.42974, 3.876255, 3.596623], [4.440093, 3.880524, 11.299631], [4.450446, 3.884793, 19.002639], [5.029795, 5.327485, 5.814676], [5.040148, 5.331754, 13.517684], [3.13533, 2.65646, 5.887493], [3.145683, 2.660729, 13.590501], [3.156036, 2.664998, 21.293509], [0.0, 0.0, -0.0], [0.010353, 0.004269, 7.703008], [0.020706, 0.008538, 15.406016], [2.728853, 2.722769, 7.703008], [2.739206, 2.727038, 15.406016], [0.005176, 0.002134, 3.851504], [0.015529, 0.006403, 11.554512], [0.025882, 0.010672, 19.25752], [2.723676, 2.720634, 3.851504], [2.734029, 2.724903, 11.554512], [2.744382, 2.729172, 19.25752], [2.791684, 5.268812, 1.849913], [2.802037, 5.273081, 9.552921], [2.81239, 5.27735, 17.255929], [0.002257, 2.466218, 1.923611], [0.01261, 2.470487, 9.626619], [0.022963, 2.474756, 17.329627], [2.655669, 0.172457, 5.853096], [2.666022, 0.176726, 13.556104], [0.008096, 2.975051, 5.779398], [0.018449, 2.97932, 13.482406], [0.028802, 2.983589, 21.185414], [1.239454, 1.558213, 22.770445], [1.235916, 1.558213, 30.215015], [1.232378, 1.558213, 37.659585], [3.913064, 1.220526, 23.318286], [3.909526, 1.220526, 30.762856], [3.905988, 1.220526, 38.207426], [3.885478, 1.208786, 0.273872], [1.579108, 4.239954, 22.770542], [1.57557, 4.239954, 30.215112], [1.572032, 4.239954, 37.659682], [4.252717, 3.902267, 23.318383], [4.249179, 3.902267, 30.762953], [4.245641, 3.902267, 38.207523], [4.225131, 3.890527, 0.273969], [0.41102, 0.087933, 24.940516], [0.407482, 0.087933, 32.385086], [0.403944, 0.087933, 39.829656], [2.360883, 2.806433, 24.870597], [2.357345, 2.806433, 32.315167], [2.353807, 2.806433, 39.759737], [1.192795, 1.521454, 27.040571], [1.189257, 1.521454, 34.485141], [1.185719, 1.521454, 41.929711], [3.956186, 1.183767, 26.49273], [3.952648, 1.183767, 33.9373], [3.94911, 1.183767, 41.38187], [1.532448, 4.276713, 27.040668], [1.52891, 4.276713, 34.485238], [1.525372, 4.276713, 41.929808], [4.295839, 3.939026, 26.492827], [4.292301, 3.939026, 33.937397], [4.288763, 3.939026, 41.381967], [5.081151, 5.372547, 21.148312], [5.077613, 5.372547, 28.592882], [5.074075, 5.372547, 36.037452], [5.070537, 5.372547, 43.482022], [3.127751, 2.654047, 28.662801], [3.124213, 2.654047, 36.107371], [3.120675, 2.654047, 43.551941], [0.027586, 0.01174, 23.044414], [0.024048, 0.01174, 30.488984], [0.02051, 0.01174, 37.933554], [2.746086, 2.73024, 23.044414], [2.742548, 2.73024, 30.488984], [2.73901, 2.73024, 37.933554], [2.7185, 2.7185, -0.0], [0.025817, 0.01174, 26.766699], [0.022279, 0.01174, 34.211269], [0.018741, 0.01174, 41.655839], [2.744317, 2.73024, 26.766699], [2.740779, 2.73024, 34.211269], [2.737241, 2.73024, 41.655839], [2.77796, 5.267543, 24.900889], [2.774422, 5.267543, 32.345459], [2.770884, 5.267543, 39.790029], [5.430943, 2.549043, 24.910225], [5.427405, 2.549043, 32.354795], [5.423867, 2.549043, 39.799365], [2.714212, 0.192937, 21.18794], [2.710674, 0.192937, 28.63251], [2.707136, 0.192937, 36.07708], [2.703598, 0.192937, 43.52165], [0.057691, 2.911437, 28.623174], [0.054153, 2.911437, 36.067744], [0.050615, 2.911437, 43.512314]]}, "structure_after_relaxing_A": {"symbols": ["O", "O", "O", "O", "O", "O", "O", "O", "O", "O", "O", "O", "O", "O", "O", "O", "O", "O", "O", "O", "O", "O", "O", "O", "O", "O", "O", "O", "O", "O", "O", "O", "O", "Al", "Al", "Al", "Al", "Al", "Al", "Al", "Al", "Sc", "Sc", "Sc", "Bi", "Bi", "Bi", "Bi", "Bi", "Bi", "Bi", "Bi", "Bi", "Bi", "Bi", "O", "O", "O", "O", "O", "O", "O", "O", "O", "O", "O", "O", "O", "O", "O", "O", "O", "O", "O", "O", "O", "O", "O", "O", "O", "O", "O", "O", "O", "O", "O", "O", "O", "O", "O", "O", "O", "O", "O", "Ti", "Ti", "Ti", "Ge", "Ge", "Ge", "Ge", "Ge", "Ge", "Ge", "Ti", "Ti", "Ti", "Ca", "Ca", "Ca", "Ca", "Ca", "Ca", "Ca", "Ca", "Ca", "Ca", "Ca", "Ca", "Ca"], "cell": [[5.437, 0.0, 0.0], [0.0, 5.437, 0.0], [0.016972, 0.01174, 45.378124]], "positions": [[1.198311, 1.582275, 45.095561], [1.199968, 1.512266, 7.392929], [1.208268, 1.515143, 15.093334], [3.905307, 1.177913, 8.004336], [3.916939, 1.178419, 15.700728], [1.598183, 4.290256, 45.102078], [1.552399, 4.267625, 7.401681], [1.558573, 4.265559, 15.094293], [4.257737, 3.933272, 8.013087], [4.269641, 3.937893, 15.706996], [0.397471, 0.1139, 1.854406], [0.42791, 0.118053, 9.59134], [0.438195, 0.12497, 17.281765], [2.343349, 2.7761, 1.799695], [2.322375, 2.789078, 9.518523], [2.339914, 2.773946, 17.208108], [1.034762, 1.550208, 4.093031], [1.027965, 1.569282, 11.809393], [1.04955, 1.568213, 19.477009], [3.938106, 1.080522, 3.486082], [3.924458, 1.058339, 11.218197], [3.931539, 1.055876, 18.902582], [1.519699, 4.376756, 4.180758], [1.543601, 4.391468, 11.890827], [1.529467, 4.366597, 19.601169], [4.41539, 3.888516, 3.603919], [4.440093, 3.880524, 11.299631], [4.454653, 3.880419, 19.001018], [5.030612, 5.327865, 5.813288], [5.040148, 5.331754, 13.517684], [3.131163, 2.656717, 5.884121], [3.145683, 2.660729, 13.590501], [3.145092, 2.612545, 21.26394], [0.063068, -0.013218, -0.050962], [0.010353, 0.004269, 7.703008], [0.022395, 0.002173, 15.397025], [2.728853, 2.722769, 7.703008], [2.740963, 2.734753, 15.400287], [0.000855, 0.000605, 3.843185], [0.015529, 0.006403, 11.554512], [0.036767, 0.015563, 19.231491], [2.72565, 2.726446, 3.856768], [2.734029, 2.724903, 11.554512], [2.749117, 2.73868, 19.238848], [2.787189, 5.275789, 1.808061], [2.802037, 5.273081, 9.552921], [2.826919, 5.30473, 17.257198], [-0.036202, 2.430947, 1.904574], [0.01261, 2.470487, 9.626619], [0.039244, 2.467008, 17.304013], [2.639754, 0.172627, 5.854227], [2.666022, 0.176726, 13.556104], [0.002809, 2.983273, 5.762148], [0.018449, 2.97932, 13.482406], [0.101601, 3.014733, 21.050365], [1.263889, 1.529394, 22.79125], [1.235916, 1.558213, 30.215015], [1.234103, 1.559458, 37.665793], [3.93042, 1.231428, 23.380059], [3.909526, 1.220526, 30.762856], [3.907206, 1.223253, 38.211156], [3.889559, 1.206759, 0.29794], [1.579692, 4.223838, 22.753645], [1.57557, 4.239954, 30.215112], [1.574308, 4.24114, 37.665561], [4.237906, 3.921776, 23.374807], [4.249179, 3.902267, 30.762953], [4.245863, 3.90276, 38.210963], [4.221331, 3.928533, 0.299202], [0.422104, 0.086252, 24.958794], [0.407482, 0.087933, 32.385086], [0.396118, 0.086804, 39.843817], [2.350718, 2.81136, 24.884404], [2.357345, 2.806433, 32.315167], [2.35896, 2.805566, 39.761906], [1.197151, 1.522635, 27.054338], [1.189257, 1.521454, 34.485141], [1.189034, 1.53068, 41.928866], [3.95914, 1.191924, 26.503812], [3.952648, 1.183767, 33.9373], [3.948392, 1.183621, 41.396229], [1.531443, 4.275173, 27.055062], [1.52891, 4.276713, 34.485238], [1.535493, 4.277512, 41.928623], [4.289899, 3.944833, 26.508452], [4.292301, 3.939026, 33.937397], [4.289287, 3.940245, 41.395934], [5.051061, 5.369116, 21.166277], [5.077009, 5.375449, 28.597514], [5.074075, 5.372547, 36.037452], [5.076265, 5.362822, 43.518465], [3.131399, 2.6546, 28.669736], [3.124213, 2.654047, 36.107371], [3.13426, 2.64709, 43.555025], [-0.020981, 0.051634, 23.055843], [0.024048, 0.01174, 30.488984], [0.022354, 0.011329, 37.945991], [2.758791, 2.742576, 23.071089], [2.742548, 2.73024, 30.488984], [2.740917, 2.731345, 37.932139], [2.674401, 2.737122, -0.048092], [0.027269, 0.015935, 26.77388], [0.022279, 0.01174, 34.211269], [0.016795, 0.018958, 41.69694], [2.746569, 2.732739, 26.78143], [2.740779, 2.73024, 34.211269], [2.731834, 2.737886, 41.64556], [2.764111, 5.273504, 24.931652], [2.774422, 5.267543, 32.345459], [2.771012, 5.274937, 39.795066], [5.43751, 2.56622, 24.939031], [5.427405, 2.549043, 32.354795], [5.422351, 2.548373, 39.807107], [2.692771, 0.205889, 21.179562], [2.71157, 0.192731, 28.640254], [2.707136, 0.192937, 36.07708], [2.730539, 0.196992, 43.494947], [0.058151, 2.912776, 28.630834], [0.054153, 2.911437, 36.067744], [0.042163, 2.928291, 43.501293]]}}, "run_times": ["r²SCAN relaxation of a strained layer in the DFT code, 4 runs (20 atoms): 42 to 79 s each on 16 vCPUs (Intel Xeon).", "r²SCAN bands and permittivity of a strained layer in the DFT code, 2 runs (20 atoms): 79 to 192 s each on 16 vCPUs (Intel Xeon).", "r²SCAN, HSE06, dielectric-dependent hybrid and spin–orbit levels of a strained layer in the DFT code, 2 runs (20 atoms): 168 to 264 s each on 16 vCPUs (Intel Xeon).", "r²SCAN relaxation of the superlattice (120 atoms): 156 s on 16 vCPUs (AMD EPYC)."]}